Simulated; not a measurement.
{"formula": "Al2TiO5", "space_group": "Cmc2_1", "property": "spontaneous polarisation and its reversal", "method": {"name": "r²SCAN, by the Berry phase along a path from a relaxed non-polar structure, at 0 K", "program": "The DFT code, with our own scripts for that structure, the path, the branch and the barrier", "known_error": "In our tests on 22 ferroelectric phases, the polarisation at 0 K was typically 28% from the one measured at finite temperature and usually too high, by half or more in all five with barriers under 5 meV per atom. At worst it was 6.6 times the measured one in SrBi₂Ta₂O₉ and 3.5 times in Sn₂P₂S₆, or 1.9 and 2.3 times other published values, which we took up only after seeing those misses. No measurement tests the barrier or the field."}, "notes": ["The polarisation is the change from the reference, a non-polar structure halfway to the reversed crystal, on the one branch that the Berry phase follows over 7 points of a path from there to the crystal, which are interpolated and not relaxed. It is the charge that this route carries, and one that moves other atoms, or turns whole molecules, can give another size or the opposite sign.", "The reference was relaxed with its symmetry held, and is given with its own axes, origin and order of sites.", "The reference is the top of the path. Another route could be easier.", "The ideal field comes from the path's steepest slope of the energy against the polarisation, with the whole crystal turning over at once. Real crystals switch at far lower fields, by moving the walls between domains, if they don't break down first.", "Of four far references that were found, DFT was given only the two that a learned potential, PET-OMat, chose after relaxing each itself. No value here is the potential's.", "Beside a near reference, a far one is taken for the top of the polar well only where a firm path with a low barrier leads to it.", "The remaining notes are on the crystal's structure and ground state.", "In a wide-gap oxide of Ti, V, Nb, Ta, Mo or W, the gap in r²SCAN is typically 0 to 15% below the measured edge of absorption, by our tests."], "caution": "Some of these results are doubtful; see the notes after them.", "structure": {"cell": {"a": 3.624, "b": 9.445, "c": 9.525}, "sites": [["Al", "4a", 0, 0.1422, 0], ["Al", "4a", 0, 0.1901, 0.3234], ["Ti", "4a", 0, 0.1263, 0.6311], ["O", "4a", 0, 0.0438, 0.449], ["O", "4a", 0, 0.0595, 0.1808], ["O", "4a", 0, 0.2465, 0.8238], ["O", "4a", 0, 0.307, 0.4955], ["O", "4a", 0, 0.3181, 0.1502]], "relaxed_in": "r²SCAN", "starting_structure": "a calculated one from the Alexandria database"}, "values": {"spontaneous_polarisation_μC_per_cm2": 42.2, "switching_barrier_upper_bound_meV_per_atom": 83.7, "polar_well_depth_upper_bound_meV_per_atom": 83.7, "ideal_switching_field_upper_bound_MV_per_cm": 50.4, "its_components_along_the_axes_μC_per_cm2": {"c": -42.2}, "quanta_between_branches_μC_per_cm2": {"c": 93.6}, "shifts_along_the_polarisation_Å": {"Al1": 0.01, "Al2": 0.14, "Ti": 0.37, "O1": -0.28, "O2": -0.1, "O3": 0.05, "O4": 0.15, "O5": 0.19}, "reference_band_gap_eV": 2.52, "reference_energy_above_the_crystal_meV_per_atom": 83.7, "reference_structure": {"space_group": "Cmcm", "cell": {"a": 3.607, "b": 9.541, "c": 9.484}, "sites": [["Al", "8f", 0, 0.1648, 0.0817], ["Ti", "4c", 0, 0.8878, 0.25], ["O", "4a", 0, 0, 0], ["O", "4c", 0, 0.0794, 0.25], ["O", "4c", 0, 0.3461, 0.25], ["O", "8f", 0, 0.2658, 0.5911]]}}, "ground_state": {"method": "r²SCAN", "program": "dft", "energy_above_hull_meV_per_atom": 34, "magnetic_order": "none"}, "notes_on_the_results": {"notes": ["The shifts of the crystal's sites run from the reference to the crystal, and are measured from the mean of the O atoms. The largest shift in any direction is 0.50 Å, of O.", "The path has a gap at every point that was calculated.", "The search went on to far references, which take a large shear, or a shift of over 1.2 Å for some atom or 0.56 Å as a root mean square. Their paths' values are printed only for comparison, since a real crystal may well not switch by so long a route.", "A far one, in space group P-1, lies 415 meV per atom above the crystal. Its unrelaxed path's barrier is 527 meV per atom, and it carries 42.2 μC/cm².", "A far one, in space group C2/m, lies 74.1 meV per atom above the crystal. Its unrelaxed path's barrier is 1377 meV per atom, and it carries 4.6 μC/cm².", "The remaining notes are on the crystal's structure and ground state.", "Another structure of this formula, one from the Materials Project in space group Cmcm, lies 12 meV per atom below the crystal."]}, "run_times": {"this_property": ["r²SCAN relaxation (16 atoms, 80 k-points, 8 steps): 14 s on 4 vCPUs (AMD EPYC).", "r²SCAN relaxation, 4 runs (16 atoms): from 6 s (72 k-points, 3 steps) to 19 s (80 k-points, 12 steps) on 16 vCPUs (AMD EPYC), summing to 48 s.", "r²SCAN single point (16 atoms, 240 k-points): 12 s on 4 vCPUs (AMD EPYC).", "r²SCAN single point, 2 runs (16 atoms, 240 k-points): 7 to 12 s each on 16 vCPUs (AMD EPYC).", "r²SCAN single point with band energies, 4 runs (16 atoms): from 5 s (80 k-points, bands at 84 k-points) to 10 s (140 k-points, bands at 402 k-points) on 16 vCPUs (AMD EPYC), summing to 29 s.", "r²SCAN single point with band energies, 2 runs (16 atoms): 7 s (80 k-points, bands at 4 k-points) and 10 s (72 k-points, bands at 12 k-points) on 4 vCPUs (AMD EPYC).", "r²SCAN single point with Berry-phase polarisation, 8 runs (16 atoms, 147 k-points): 27 to 43 s each on 4 vCPUs (AMD EPYC), summing to 4.9 min.", "r²SCAN single point with Berry-phase polarisation, 20 runs (16 atoms): from 16 s (147 k-points) to 88 s (484 k-points) on 16 vCPUs (AMD EPYC), summing to 13 min.", "The learned potential PET-OMat, screening of polarisation-switching paths (16 atoms, 4 paths): 21 s on 4 vCPUs (Intel Xeon).", "Together these used 4.3 vCPU-hours."]}}